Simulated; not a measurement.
{"formula": "Hf3Zr3TiN8", "space_group": "R-3m", "property": "orbital make-up of the electronic states", "method": {"name": "r²SCAN, with Löwdin's projections of the states", "program": "our DFT code", "known_error": "In our tests on 61 crystals, our DFT code and VASP agreed within 0.05 eV on a centre and 1 point on a share nine times in ten, but another choice of orbitals often changes a share by 10 to 60% of itself, and typically moves a centre by 0.1 eV, or by 0.3 for an early metal's d and 0.7 for a metal's p."}, "notes": ["Our DFT code projects the states on free atoms' orbitals, made orthogonal by Löwdin's method, and our own script averages over energy, so counts and shares are approximate.", "A shell's centre is the mean energy of the middle 80% of its filled states, over all its element's atoms, and its marks are the means around their 10% and 90% points. Its count includes its share of the bonds, so a formally empty shell has one too.", "What a shell has below the lowest energy that is counted, as in the 2s bands of N, O and F, is left out, so its count can be short.", "Energies are from the Fermi level, and states are counted down to −12 eV. A shell may have gaps between its marks, so its centre is a mean and needn't be a level. Weight in a distant band can pull a mark far out, and the centre too.", "Densities of states are of both spins, and are converged to about 5%, except beside narrow peaks and in dips. Those at the Fermi level are averaged over about 0.1 eV, so beside a steep edge they take in its tail.", "The rest of the states lies in shells that aren't named, such as most elements' outer s, or in no orbital, as between the atoms. Most metals' empty p shells aren't projected on, so their neighbours' counts and shares take in part of that weight.", "These states are calculated without spin–orbit coupling, which would split Hf 5d."], "values": {"filled_shells": {"Hf 5d": {"electrons_per_atom": 2.2, "centre_eV": -4.7, "lower_mark_eV": -6.8, "upper_mark_eV": -1.1}, "Zr 4d": {"electrons_per_atom": 2.3, "centre_eV": -4.3, "lower_mark_eV": -6.7, "upper_mark_eV": -0.7}, "Ti 3d": {"electrons_per_atom": 2.2, "centre_eV": -4.56, "lower_mark_eV": -6.3, "upper_mark_eV": -1.7}, "N 2p": {"electrons_per_atom": 4.1, "centre_eV": -4.81, "lower_mark_eV": -6.6, "upper_mark_eV": -2.9}}, "states_at_the_fermi_level_per_eV_per_atom": 0.25, "mean_states_per_eV_per_atom_in_ranges_from_the_fermi_level": {"−1.5 to 0 eV": 0.14, "−0.3 to 0 eV": 0.19, "0 to 0.3 eV": 0.27, "0 to 1.5 eV": 0.39}, "shares_at_the_fermi_level_percent": {"Zr 4d": 39, "Hf 5d": 22, "N 2p": 19, "Ti 3d": 17, "the rest": 4}, "states_at_the_fermi_level_per_eV_per_atom_of_its_element": {"Hf 5d": 0.27, "Zr 4d": 0.5, "Ti 3d": 0.63, "N 2p": 0.091}}, "structure": {"cell": {"a": 6.339, "c": 15.615}, "sites": [["Hf", "9d", 0.5, 0, 0.5], ["Zr", "9e", 0.5, 0, 0], ["Ti", "3b", 0, 0, 0.5], ["N", "6c", 0, 0, 0.2474], ["N", "18h", 0.1581, 0.8419, 0.577]], "relaxed_in": "r²SCAN", "starting_structure": "a calculated one from the Alexandria database"}, "ground_state": {"method": "r²SCAN", "program": "our DFT code", "energy_above_hull_meV_per_atom": 15, "magnetic_order": "none"}, "notes_on_the_results": {"notes": ["Within 1.5 eV of the Fermi level the density of states, per eV and atom and averaged over about 0.1 eV, is highest (0.51) at +0.85 eV. Within 1.5 eV of the Fermi level it is lowest (0.095) at the lower end of that range."]}, "run_times": {"this_property": ["Our DFT code, r²SCAN single point with density of states (15 atoms, 7×7×7 k-mesh, 13×13×13 k-mesh for the density of states): 25 s on 16 vCPUs (AMD EPYC)."]}}